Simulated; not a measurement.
{"formula": "Cs2PbUS4", "space_group": "P2/m", "property": "magnetic ground state among collinear orders", "method": {"name": "r²SCAN+rVV10", "program": "dft", "known_error": "On compounds of Ce, Yb and the actinides in our tests, it told rightly whether a magnet has a net moment or is an antiferromagnet in 29 of 41, and gave moments to 30 of 43 that have no magnetic order. Its competing phases and elements may have used any of our builds. Put on one zero, their energies agreed within 0.13 meV per atom in nine of ten, but about one magnetic run in fifty ended in another state."}, "notes": ["The moments are spins alone, and a site's is that within a sphere whose radius is about 0.4 of its atom's shortest bond.", "A label such as S1 counts that element's sites, in the structure's order.", "The values with spin–orbit coupling rest on a further run, with no atom moved and the spins started along c. All the others leave it out. A small change in an actinide's spin doesn't show that the coupling matters little.", "A partly filled 5f shell has several states in r²SCAN, and a calculation can end in one that is up to 0.1 eV per atom above the lowest, with another gap and another ranking of the magnetic orders.", "The moments on uranium are the spins alone, without the orbital moment, which opposes the spin and is usually as large or larger. The real moments on uranium, and their order, may be quite different, or they may vanish.", "r²SCAN puts the filled 5f levels of uranium too high and the empty ones too low, so the real gap may be much wider than r²SCAN's."], "caution": "Some of these results are doubtful; see the notes after them.", "structure": {"cell": {"a": 7.349, "b": 4.211, "c": 8.295, "beta": 106.66}, "sites": [["Cs", "1a", 0, 0, 0], ["Cs", "1e", 0.5, 0.5, 0], ["Pb", "1f", 0, 0.5, 0.5], ["U", "1g", 0.5, 0, 0.5], ["S", "2m", 0.2592, 0, 0.6881], ["S", "2n", 0.2916, 0.5, 0.3158]], "relaxed_in": "r²SCAN+rVV10", "starting_structure": "a calculated one from the Alexandria database"}, "values": {"magnetic_order": "antiferromagnetic", "kind_of_order_is_decided_in_this_method": false, "net_moment_μB_per_formula_unit": 0.0, "site_moments_μB": {"U": [1.92, -1.92], "S1": [0.05, -0.05], "S2": [0.04, -0.04]}, "with_spin_orbit": {"sizes_of_spin_moments_μB": {"U": 1.8}}, "without_it_on_the_same_k_points": {"sizes_of_spin_moments_μB": {"U": 1.92}}, "list_of_orders": [{"order": "the ground state's order (spins opposed in none of the U–U pairs at 4.21 Å, all at 7.35 Å and none at 8.30 Å)", "energy_meV_per_magnetic_atom": -0.7}, {"order": "spins opposed in none of the U–U pairs at 4.21 Å, all at 7.35 Å and all at 8.30 Å", "energy_meV_per_magnetic_atom": -0.6}, {"order": "spins opposed in none of the U–U pairs at 4.21 Å, none at 7.35 Å and all at 8.30 Å", "energy_meV_per_magnetic_atom": -0.1}, {"order": "parallel spins", "energy_meV_per_magnetic_atom": 0}, {"order": "spins opposed in all of the U–U pairs at 4.21 Å, all at 7.35 Å and none at 8.30 Å", "energy_meV_per_magnetic_atom": 11.1}]}, "ground_state": {"method": "r²SCAN+rVV10", "program": "dft", "energy_above_hull_meV_per_atom": 0}, "notes_on_the_results": {"notes": ["By their coarse meshes of k-points, the list's energies can be several meV off.", "The magnetic order is undecided, since the lowest states are too close to rank with confidence. One of them has a net moment of 2.0 μB per formula unit, and the values are for another. Spins are parallel out to 4.21 Å, and opposed in all of the U–U pairs at 7.35 Å and in none at 8.30 Å. The spins form alternating (100) layers, 7.0 Å apart.", "This is the lowest state found from ten collinear starts. The list's distances and energies, per U, are from rougher runs with fewer k-points, on the structure relaxed from parallel spins. With the full k-points, and relaxed only where that promised a gain, this state lies 0.7 meV per U below parallel spins. Relaxing this order promised next to no gain, so its structure is the one to which the parallel start relaxed. The gap depends on the order: in r²SCAN+rVV10 and on the same k-points, another state, with a net moment of 2.0 μB per formula unit, has a gap that is 0.05 eV narrower. The list leaves out further states, from +5.4 up."]}}